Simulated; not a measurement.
{"formula": "Ca2Rh3As", "space_group": "R-3m", "property": "relaxed structure and formation energy", "method": {"name": "r²SCAN", "program": "dft", "known_error": "On alloys and other crystals with few anions or none in our tests, it missed measured formation enthalpies by 0.05 eV per atom and volumes by 1.5% on average. Its competing phases and elements may have used any of our builds. Put on one zero, their energies agreed within 0.13 meV per atom in nine of ten, but about one magnetic run in fifty ended in another state."}, "notes": ["A learned potential took the relaxation's first steps, and DFT finished it. No distortion of lower symmetry was looked for, except any that an order of spins or orbitals brings, so the crystal may be unstable against one.", "The hull is built from a list of measured and predicted phases of these elements, in the same method. Most of those were relaxed by a learned potential and then loosely by DFT, which in a few left the potential's cell as it was.", "In our tests the cohesive energies of 22 transition metals missed by 0.4 eV per atom on average, and a compound carries its elements' errors in proportion.", "The states at the Fermi level are averaged over about 0.1 eV.", "The formation energy is relative to fcc Ca, fcc Rh and black As (not its usual form).", "Our list of phases has no other structure of this formula, so none was compared."], "values": {"formation_energy_eV_per_atom": -0.735, "energy_above_hull_meV_per_atom": 0, "cohesive_energy_eV_per_atom": 4.63, "band_gap_eV": 0.0, "states_at_fermi_level_per_eV_per_atom": 0.48, "unenhanced_sommerfeld_coefficient_mJ_per_K2_per_mol_of_atoms": 1.14, "density_g_per_cm3": 7.34, "volume_Å3_per_atom": 17.5, "magnetic_order": "none", "dimensions_of_bonding": 3, "is_polar": false, "nearest_neighbours_Å": {"Rh–As": 2.55, "Ca–Rh": 2.93}, "neighbours": {"Ca": "9 Rh (3 at 2.93 and 6 at 3.15 Å), 4 Ca (1 at 3.04 and 3 at 3.32 Å) and 3 As at 3.22 Å", "Rh": "2 As at 2.55 Å, 4 Rh at 2.76 Å and 6 Ca (2 at 2.93 and 4 at 3.15 Å)", "As": "6 Rh at 2.55 Å and 6 Ca at 3.22 Å"}, "lowest_mixture_of_other_formulas": [{"formula": "CaRh2", "space_group": "P6_3/mmc", "share_of_atoms": 0.447, "formation_energy_eV_per_atom": -0.448, "structure_is_by_analogy": true}, {"formula": "Ca3Rh2As2", "space_group": "Pbcm", "share_of_atoms": 0.371, "formation_energy_eV_per_atom": -1.043, "structure_is_from": "Alexandria"}, {"formula": "Ca5Rh19As12", "space_group": "P-62m", "share_of_atoms": 0.182, "formation_energy_eV_per_atom": -0.804, "structure_is_by_analogy": true}], "energy_above_that_mixture_meV_per_atom": -2}, "structure": {"cell": {"a": 5.523, "c": 11.922}, "sites": [["Ca", "6c", 0, 0, 0.3725], ["Rh", "9d", 0.5, 0, 0.5], ["As", "3a", 0, 0, 0]], "relaxed_in": "r²SCAN", "before_relaxation": {"source": "a calculated one from the Alexandria database", "space_group": "R-3m", "cell": {"a": 5.569, "c": 12.043}, "sites": [["Ca", "6c", 0, 0, 0.3728], ["Rh", "9d", 0.5, 0, 0.5], ["As", "3a", 0, 0, 0]]}}, "notes_on_the_results": {"notes": ["Through its 3 As, Ca shares edges with 3 Ca, and corners with 9 Ca (Ca–As–Ca 118 to 180°). That count leaves out Rh.", "The relaxed crystal is itself among the listed phases, one from Alexandria.", "No lower state came from starting with parallel spins."]}, "run_times": {"relaxation_and_ground_state": ["The learned potential PET-MAD, first guess at the structure, which DFT may not use (6 atoms): 9 s on 4 vCPUs (AMD EPYC).", "r²SCAN single point, 5 runs (6 atoms): from 7 s (80 k-points, spin-polarised) to 11 s (10×10×10 k-mesh) on 4 vCPUs (AMD EPYC), summing to 44 s.", "r²SCAN relaxation (6 atoms, 500 k-points, 5 steps): 12 s on 4 vCPUs (AMD EPYC).", "r²SCAN single point with band energies (6 atoms, 484 k-points, bands at 247 k-points): 18 s on 4 vCPUs (AMD EPYC).", "Together these used 5.5 vCPU-minutes."]}}